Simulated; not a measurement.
{"formula": "ScPdGe", "space_group": "P-62m", "property": "optical response and colour of a metal", "method": {"name": "r²SCAN", "program": "dft", "known_error": "In our tests on 21 metals, its reflectance near 633 nm missed the measured one by 4 percentage points in the median, but by 19 to 28 in copper, TiN and AuAl₂, and in an earlier test by 38 in VN."}, "notes": ["The spectrum is that of independent particles, without local fields or spin–orbit coupling. The free electrons' damping isn't calculated, but taken as 0.1 eV. The transitions between bands are smeared by 0.1 eV, and their lifetimes, which would smooth peaks and dips, are left out.", "A reflectance is a flat surface's at normal incidence, and the colour is that of its mirror reflection in daylight. They and ε are means over polarisations. The film is free-standing and has that mean ε, and the sunlight is AM1.5G. The sphere is far smaller than the wavelength, and a value for a range is a mean over photon energy.", "The lowest plasmon is taken as the first energy at which ε₁ rises through zero with an ε₂ under 2, or under 5 if that zero is sharp. The strongest peak of energy loss can lie far higher. Over 8 eV ε₁ often grazes zero, so the plasmon can be many eV wide, and another zero could have counted. Its energy hasn't been tested against measurement."], "caution": "The crystal's structure or ground state is in some doubt; see the notes after the results.", "structure": {"cell": {"a": 6.71, "c": 3.946}, "sites": [["Sc", "3f", 0.4231, 0, 0], ["Pd", "3g", 0.7515, 0, 0.5], ["Ge", "1a", 0, 0, 0], ["Ge", "2d", "1/3", "2/3", 0.5]], "relaxed_in": "r²SCAN", "starting_structure": "a calculated one from the Materials Project"}, "values": {"unscreened_plasma_energy_of_free_electrons_eV": 3.71, "least_unscreened_plasma_energy_over_polarisations_eV": 3.08, "polarisation_of_plasmon_and_onset": "along c", "lowest_plasmon_eV": 16.03, "interband_onset_eV": null, "reflectance_percent": {"450 nm": 45, "550 nm": 45, "633 nm": 49, "650 nm": 48}, "permittivity_at_633_nm": {"ε1": 4.7, "ε2": 17}, "interband_ε2": {"0.5 eV": 39, "0.75 eV": 23, "1 eV": 16, "1.25 eV": 15, "1.5 eV": 15, "2 eV": 17, "3 eV": 12, "5 eV": 8.5}, "colour_CIELAB": {"L*": 73, "a*": 3, "b*": 2, "C*": 4}, "sunlight_absorbed_by_an_opaque_piece_percent": 50, "daylight_through_a_10_nm_film_percent": 30, "width_of_hyperbolic_range_eV": 0.0, "absorption_of_a_small_sphere_in_water_um2_per_um3": {"400 to 700 nm": 15, "700 to 1350 nm": 7.3}, "mean_interband_ε2_from_800_to_2500_nm": 20}, "ground_state": {"method": "r²SCAN", "program": "dft", "energy_above_hull_meV_per_atom": 0, "magnetic_order": "none"}, "notes_on_the_results": {"notes": ["The free electrons' plasma energy is 3.71 eV (3.1 across c and 4.7 along c). The plasmon is given for light polarised along c, where the crystal conducts best. That polarisation's ε₁ first rises through zero at 1.58 eV, but with an ε₂ of 15 that is too damped to count as a plasmon. The lowest zero that is sharp, or has little loss, is the plasmon at 16.03 eV.", "For light polarised along c, the ε₂ of the transitions between bands is already over 1 at 0.3 eV, the lowest energy that is looked at, so no onset is given. A clear window, in which it stays under 1 just above the plasmon, is looked for only where the plasmon lies under 5 eV.", "At 633 nm, by axis, ε is 8.4 + 18i across c and −2.6 + 15i along c. Depending on the polarisation, it reflects 47% across c and 53% along c, a contrast of 6 points.", "The absorption of a small sphere of it in water has no strong, clear peak between 0.5 and 5 eV, but rises to 55 μm² per μm³ by 5 eV. The sphere's plasmon needs ε₁ near −3.5 and a small ε₂.", "From 4.23 eV to 5.07 eV, ε₁ is negative for one polarisation and positive for another, and that is the widest of several such stretches. But to count as hyperbolic it has to be larger in size than ε₂ in both, and no such range is 0.05 eV wide. Within that stretch it comes nearest at 4.55 eV, where ε is 1.1 + 9.4i across c and −1.3 + 11i along c.", "The remaining notes are on the crystal's structure and ground state.", "Learned potentials relaxed some other structures of this formula and put them higher, and DFT didn't calculate them, so one may still be lower."]}, "run_times": {"this_property": ["r²SCAN single point with independent-particle optics (9 atoms, 539 k-points, 76 empty bands): 22 min on 4 vCPUs (AMD EPYC)."]}}